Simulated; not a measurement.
{"formula": "Y3RuSi2", "space_group": "Pnma", "property": "Bader charges", "method": {"name": "r²SCAN, with Bader's analysis of the density", "program": "our DFT code", "known_error": "In our tests on over 100 crystals, our DFT code's and VASP's mean charges of an element differed by 0.01 e in the median, and by about 0.3 e at most, in perchlorates, where our DFT code's match a calculation with all the electrons."}, "notes": ["Sites are numbered by element in the order of the structure's list, and are given only where an element's atoms differ by 0.05 e or more.", "A Bader charge is not an oxidation state: in a salt it's usually smaller, and in an alloy it also counts how the atoms share the space.", "Our own script averages the atoms' charges, and gives any maximum of the density on a bond between two like atoms of a non-metal or metalloid to those atoms.", "Electrons between the atoms, as in an electride, count as an atom's unless the density has a maximum there."], "values": {"mean_charges_e": {"Y": 1.57, "Ru": -1.6, "Si": -1.56}, "charges_of_unlike_sites_e": {"Si1": -1.85, "Si2": -1.27}, "mean_basin_volumes_Å3": {"Y": 17.1, "Ru": 25.2, "Si": 29.4}}, "structure": {"cell": {"a": 11.504, "b": 4.175, "c": 11.267}, "sites": [["Y", "4c", 0.0603, 0.25, 0.1206], ["Y", "4c", 0.2144, 0.25, 0.7989], ["Y", "4c", 0.3792, 0.25, 0.0554], ["Ru", "4c", 0.1275, 0.25, 0.3575], ["Si", "4c", 0.3028, 0.25, 0.4896], ["Si", "4c", 0.4782, 0.25, 0.814]], "relaxed_in": "r²SCAN", "starting_structure": "a calculated one from the Alexandria database"}, "ground_state": {"method": "r²SCAN", "program": "our DFT code", "energy_above_hull_meV_per_atom": 52, "magnetic_order": "none"}, "run_times": {"this_property": ["Our DFT code, r²SCAN single point with Bader charges (24 atoms, 162 k-points): 38 s on 16 vCPUs (Intel Xeon)."]}}